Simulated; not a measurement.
{"formula": "BaGa2Se4", "space_group": "Cccm", "property": "point defect", "of": {"defect": "Si on Ga's site"}, "method": {"name": "r²SCAN+rVV10 supercell at one k-point, searched from several starting structures in PBEsol, corrected for its size, and set against HSE06's band edges", "program": "VASP 6.6.1, with our DFT code for the band edges and the permittivity, and pydefect 0.10.1 for the correction"}, "notes": ["Charges from +1 to −1 were calculated, in a supercell of 56 atoms whose images lie 12.5 Å apart. There, at one mean-value k-point, away from Γ, VASP relaxed eleven defect structures with PBEsol, and then, with r²SCAN+rVV10, the best at each charge that the defect held. A relaxation stops, often at its first step in the second functional, once it is predicted to gain under 4 meV more in the first or 8 meV in the second, and that gain is counted. One that runs out of steps may have up to 50 meV left. The size correction (after Kumagai and Oba) uses a static permittivity of 8.0 to 10.9 by axis.", "The remaining notes are on the crystal's structure and ground state.", "The gap in r²SCAN+rVV10 is typically 20 to 30% too narrow, by our tests."], "caution": "Some of these results are doubtful; see the notes after them.", "values": {"host_band_gap_eV": 2.81, "stable_charges": [1, -1], "further_charges_may_be_stable": true, "transition_levels": [{"charges": "+1/-1", "above_valence_band_eV": 2.62, "below_conduction_band_eV": 0.19}], "formation_energy_with_fermi_level_at_valence_band_top_eV": {"+1": -1.25, "-1": 3.99}, "formation_energy_with_fermi_level_in_mid_gap_eV": 0.15, "growth_for_these_energies": {"favours_the_defect": "most", "chemical_potentials_from_elements_at_0_K_eV": {"Si": 0.0, "Ga": -0.64}, "in_equilibrium_with": ["elemental Si", "solid Ba₂SiSe₄ from the Materials Project", "solid BaGa₂SiSe₆ from the Materials Project"]}}, "structure": {"cell": {"a": 6.269, "b": 11.285, "c": 11.334}, "sites": [["Ba", "4a", 0, 0, 0.25], ["Ga", "8l", 0.0007, 0.2573, 0], ["Se", "8k", 0.25, 0.25, 0.163], ["Se", "8l", 0.2405, 0.9131, 0]], "relaxed_in": "r²SCAN+rVV10", "starting_structure": "a calculated one from the Materials Project"}, "ground_state": {"method": "r²SCAN+rVV10", "program": "our DFT code", "energy_above_hull_meV_per_atom": 0, "magnetic_order": "none"}, "notes_on_the_results": {"notes": ["Aligned by the mean electrostatic potential, HSE06's valence-band top lies 0.29 eV below r²SCAN+rVV10's, and its conduction-band bottom 0.33 eV above r²SCAN+rVV10's, whose gap is 2.19 eV with the supercell's settings. Unless it is said below, a deep level stays put while those edges move, so its depth changes by that edge's shift.", "The level (+1/−1) is where those two charges cross, but the charge 0 may be stable between them, since the search for a trapped electron found only one that has at most a quarter of its orbital on any one atom, and whose depth this method can't give. Such a carrier can still be a small polaron that one atom shares with its neighbours. By r²SCAN or r²SCAN+rVV10, with the self-interaction taken out, most that we examined had over two thirds of their orbital on seven atoms. The charge of −1 may not be stable at all, since the state at a charge of 0 may lie lower.", "At a charge of +1, it has 4 Se at 2.28 to 2.31 Å, where Ga had 4 Se at 2.40 to 2.45 Å. At a charge of −1, it has 4 Se at 2.50 to 2.71 Å, where Ga had 4 Se at 2.40 to 2.45 Å, and lies 0.4 Å off the site.", "These further numbers aren't settled. A state at a charge of 0 isn't counted, since a carrier might trap itself more deeply. If it is counted, then by r²SCAN+rVV10's own states, at +1, 0 and −1, (+1/0) lies 0.06 eV inside the conduction band. A carrier in a wide orbital is counted from its band edge there, and moves with it from r²SCAN to HSE06. The energy of an electron in a wide orbital depends on the cell. At its one k-point, the perfect crystal's lowest empty level lies 0.39 eV above the conduction-band bottom. At a charge of 0 the search for a trapped electron found one that is bound by 0.34 eV, but only 24% of it lies on its leading atom. The distortion that traps the electron costs 0.56 eV, so that its light would peak at 1.91 eV.", "With the Fermi level less than 1.25 eV above the valence-band top its energy is below zero, so it would form until it had pushed the Fermi level back.", "Only the nearest neighbours are listed, so longer bonds may be left out. HSE06 often makes so wide a gap too narrow, by a few tenths of an eV or, in the widest, by over 2 eV, so levels may lie further from one edge or both than is given, and one just inside the true gap may be missed. The edges' error also passes into the formation energies of charged states, and of those with a shallow or localised carrier."], "on_the_method": {"known_error": "Twenty donors' levels were 0.15 eV from measured ones on average, but the seven deeper than 0.1 eV were 0.4 off and the worst 1.4; formation energies were 0.5 eV off for Schottky and Frenkel pairs, nearly all in halides, and a like calculation of neutral oxygen vacancies was 0.8 eV off."}}, "run_times": {"this_property": ["Our DFT code, r²SCAN single point, 2 runs (14 atoms): 8 s (24 k-points) and 24 s (108 k-points) on 4 vCPUs.", "Our DFT code, r²SCAN single point with band energies, 3 runs (14 atoms, 24 k-points): from 9 s (bands at 6 k-points) to 20 s (bands at 50 k-points) on 4 vCPUs, summing to 45 s.", "Our DFT code, HSE06 single point with band energies (14 atoms, 24 k-points, bands at 2 k-points): 2.6 min on 16 vCPUs (Intel Xeon).", "Our DFT code, r²SCAN single point with band energies (14 atoms, 75 k-points, bands at 4 k-points): 24 s on 4 vCPUs (Intel Xeon).", "Our DFT code, r²SCAN DFPT Γ-point phonons, permittivity and Born charges with their ground state (14 atoms, 48 k-points, further k-points of its own for the field's response): 2.1 min on 16 vCPUs (Intel Xeon).", "pydefect, finite-size charge corrections, 17 runs: 2 to 4 s each on 4 vCPUs, summing to 41 s.", "Its runs, timed or not, include those on the perfect crystal, and any on an element, but not those behind its hull of competing phases."]}}